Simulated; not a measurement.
{"formula": "C10H14Cl4N4Zn", "space_group": "C2/c", "property": "electric field gradients and quadrupole couplings", "method": {"name": "r²SCAN+rVV10", "program": "dft", "known_error": "In our tests on 74 crystals, 83 quadrupole couplings of various elements lay typically 10% from the measured ones, and within 25% four times in five, though small ones can be far off."}, "notes": ["The gradients are for atoms at rest. Vzz is the tensor's principal value of largest size. A coupling is the size of eQVzz/h, for the isotope's tabulated quadrupole moment Q (Stone, IAEA, INDC(NDS)-0833, 2021). A site's number counts its element's sites in the structure's order.", "Our tests had no ²H, and no ¹⁴N in a molecule. Where water or a CH₃, NH₃ or NH₄ group turns, a measured coupling is an average, and can be far smaller.", "The remaining notes are on the crystal's structure and ground state.", "In a crystal of molecules, the gap in r²SCAN+rVV10 was typically 35 to 45% narrower than by G₀W₀ in our tests."], "values": {"sites": {"Zn": {"Vzz_1e21_V_per_m2": 1.74, "asymmetry": 0.77, "isotope": "67Zn", "quadrupole_coupling_size_MHz": 5.13, "highest_NQR_line_MHz": 1.41}, "C1": {"Vzz_1e21_V_per_m2": 1.86, "asymmetry": 0.79}, "C2": {"Vzz_1e21_V_per_m2": 4.35, "asymmetry": 0.08}, "C3": {"Vzz_1e21_V_per_m2": 2.1, "asymmetry": 0.13}, "C4": {"Vzz_1e21_V_per_m2": -2.81, "asymmetry": 0.72}, "C5": {"Vzz_1e21_V_per_m2": -3.76, "asymmetry": 0.57}, "N1": {"Vzz_1e21_V_per_m2": -7.64, "asymmetry": 0.36, "isotope": "14N", "quadrupole_coupling_size_MHz": 3.78, "highest_NQR_line_MHz": 3.17}, "N2": {"Vzz_1e21_V_per_m2": -4.72, "asymmetry": 0.41, "isotope": "14N", "quadrupole_coupling_size_MHz": 2.33, "highest_NQR_line_MHz": 1.99}, "H1": {"Vzz_1e21_V_per_m2": 3.28, "asymmetry": 0.19, "isotope": "2H", "quadrupole_coupling_size_MHz": 0.227, "highest_NQR_line_MHz": 0.181}, "H2": {"Vzz_1e21_V_per_m2": 2.83, "asymmetry": 0.08, "isotope": "2H", "quadrupole_coupling_size_MHz": 0.195, "highest_NQR_line_MHz": 0.15}, "H3": {"Vzz_1e21_V_per_m2": 2.82, "asymmetry": 0.04, "isotope": "2H", "quadrupole_coupling_size_MHz": 0.195, "highest_NQR_line_MHz": 0.148}, "H4": {"Vzz_1e21_V_per_m2": 2.91, "asymmetry": 0.07, "isotope": "2H", "quadrupole_coupling_size_MHz": 0.201, "highest_NQR_line_MHz": 0.155}, "H5": {"Vzz_1e21_V_per_m2": 3.29, "asymmetry": 0.2, "isotope": "2H", "quadrupole_coupling_size_MHz": 0.227, "highest_NQR_line_MHz": 0.182}, "H6": {"Vzz_1e21_V_per_m2": 3.19, "asymmetry": 0.15, "isotope": "2H", "quadrupole_coupling_size_MHz": 0.22, "highest_NQR_line_MHz": 0.174}, "H7": {"Vzz_1e21_V_per_m2": 2.78, "asymmetry": 0.07, "isotope": "2H", "quadrupole_coupling_size_MHz": 0.192, "highest_NQR_line_MHz": 0.147}, "Cl1": {"Vzz_1e21_V_per_m2": 9.3, "asymmetry": 0.45, "Vzz_axis": "towards a neighbouring Zn", "isotope": "35Cl", "quadrupole_coupling_size_MHz": 18.4, "highest_NQR_line_MHz": 9.49}, "Cl2": {"Vzz_1e21_V_per_m2": 9.7, "asymmetry": 0.29, "Vzz_axis": "towards a neighbouring Zn", "isotope": "35Cl", "quadrupole_coupling_size_MHz": 19.2, "highest_NQR_line_MHz": 9.72}}}, "structure": {"cell": {"a": 7.987, "b": 14.223, "c": 13.291, "beta": 95.98}, "sites": [["Zn", "4e", 0, 0.0411, 0.25], ["C", "8f", 0.0093, 0.2735, 0.475], ["C", "8f", 0.0125, 0.3299, 0.3915], ["C", "8f", 0.0785, 0.4147, 0.1171], ["C", "8f", 0.0854, 0.3012, 0.9463], ["C", "8f", 0.1672, 0.4404, 0.0393], ["N", "8f", 0.0997, 0.2495, 0.8644], ["N", "8f", 0.1682, 0.3847, 0.9567], ["H", "8f", 0.038, 0.187, 0.8569], ["H", "8f", 0.0781, 0.2079, 0.4822], ["H", "8f", 0.087, 0.3076, 0.3322], ["H", "8f", 0.0804, 0.4601, 0.1824], ["H", "8f", 0.1617, 0.2745, 0.807], ["H", "8f", 0.2342, 0.4084, 0.8999], ["H", "8f", 0.2399, 0.5044, 0.0377], ["Cl", "8f", 0.1021, 0.0511, 0.6312], ["Cl", "8f", 0.223, 0.1325, 0.3053]], "relaxed_in": "r²SCAN+rVV10", "starting_structure": "a measured one from the Crystallography Open Database"}, "ground_state": {"method": "r²SCAN+rVV10", "program": "dft", "energy_above_hull_meV_per_atom": 166, "magnetic_order": "none"}, "notes_on_the_results": {"notes": ["By Löwdin's projections, Cl1's p orbital along the axis of Vzz holds 1.82 electrons, and the two across it 1.94 each on average; Cl2's p orbital along the axis of Vzz holds 1.82 electrons, and the two across it 1.94 each on average. These counts move charge from anions to cations, so they compare only between sites with like neighbours, and to about 0.03 electron. In our tests an imbalance of under 0.2 electron followed the gradient poorly.", "The remaining notes are on the crystal's structure and ground state.", "Its volume ends 9% smaller than in the measured structure from which it began. The calculation leaves out thermal and zero-point expansion."]}, "run_times": {"this_property": ["r²SCAN+rVV10 single point with electric field gradients (66 atoms, 60 k-points): 25 s on 16 vCPUs (AMD EPYC).", "r²SCAN+rVV10 single point (66 atoms, 60 k-points): 38 s on 16 vCPUs (Intel Xeon).", "Together these used 17 vCPU-minutes."]}}